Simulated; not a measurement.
{"formula": "Dy2O3", "space_group": "C2/m", "property": "point defect", "of": {"defect": "Ni on Dy's site", "site": ["Dy", "4i", 0.1907, 0, 0.1373]}, "method": {"name": "r²SCAN supercell at one k-point, searched from several starting structures in PBEsol, corrected for its size, and set against HSE06's band edges", "program": "VASP 6.6.1, with our DFT code for the band edges and the permittivity, and pydefect 0.10.1 for the correction", "known_error": "Twenty-nine levels of Ti to Cu, nearly all in tetrahedral semiconductors, were 0.2 eV from measured ones on average, but both in gaps of over 3.5 eV were 0.8 too high; formation energies were 0.5 eV off for Schottky and Frenkel pairs, nearly all in halides, and a like calculation of neutral oxygen vacancies was 0.8 eV off."}, "notes": ["The remaining notes are on the crystal's structure and ground state.", "Dy is calculated as trivalent, with its 4f electrons held in the core, so their moment and levels are left out. Its PAW file is pslibrary's, regenerated with an added f projector that was set by agreement with VASP.", "The gap in r²SCAN is usually too narrow, but the 4f levels that are left out, above all Pr's and Tb's, can really lie inside a wide gap, and make the real one narrower still."], "caution": "Some of these results are doubtful; see the notes after them.", "values": {"stable_charges": null, "transition_levels": null, "formation_energy_with_fermi_level_at_valence_band_top_eV": null, "formation_energy_with_fermi_level_in_mid_gap_eV": null}, "structure": {"cell": {"a": 13.91, "b": 3.486, "c": 8.596, "beta": 100.07}, "sites": [["Dy", "4i", 0.135, 0, 0.487], ["Dy", "4i", 0.1907, 0, 0.1373], ["Dy", "4i", 0.4669, 0, 0.1869], ["O", "2a", 0, 0, 0], ["O", "4i", 0.0287, 0, 0.6564], ["O", "4i", 0.2941, 0, 0.3764], ["O", "4i", 0.3251, 0, 0.0299], ["O", "4i", 0.3721, 0, 0.7175]], "relaxed_in": "r²SCAN", "starting_structure": "a calculated one from the Open Quantum Materials Database"}, "ground_state": {"method": "r²SCAN", "program": "our DFT code", "energy_above_hull_meV_per_atom": 27, "magnetic_order_without_4f_moments": "none"}, "notes_on_the_results": {"notes": ["Charges from +3 to −3 were calculated, in a supercell of 75 atoms whose images lie 10.2 Å apart. There, at one mean-value k-point, away from Γ, VASP relaxed 34 defect structures with PBEsol, and then, with r²SCAN, the best at each charge that the defect held. A relaxation stops, often at its first step in the second functional, once it is predicted to gain under 4 meV more in the first or 8 meV in the second, and that gain is counted. One that runs out of steps may have up to 50 meV left. The size correction (after Kumagai and Oba) uses a static permittivity of 18 to 28 by axis. Of three sites it is on the one that is lowest at a charge of −1, by 0.21 and 0.86 eV in PBEsol. Its other charges were started only there, and on another site its levels may differ.", "The band edges are HSE06's, by our DFT code, 5.6 eV apart. Aligned by the mean electrostatic potential, HSE06's valence-band top lies 0.72 eV below r²SCAN's, and its conduction-band bottom 0.26 eV above r²SCAN's, whose gap is 4.58 eV with the supercell's settings. The 4f electrons of Dy are held in the core, so any band edge, level or trapping that they would bring is left out. Unless it is said below, a deep level stays put while those edges move, so its depth changes by that edge's shift.", "The defect's levels aren't settled, since at a charge of −3 a run didn't finish or didn't settle.", "The study goes on without counting those runs of the defect, so none of the numbers below is settled. As the Fermi level rises through the gap, the defect's charge goes from +3 to +2, then +1, then 0, then −1, then −2, then −3. (+3/+2) lies 0.08 eV above the valence-band top and 5.48 eV below the conduction-band bottom. (+2/+1) lies 0.55 eV above the valence-band top and 5.01 eV below the conduction-band bottom. (+1/0) lies 0.65 eV above the valence-band top and 4.91 eV below the conduction-band bottom. (0/−1) lies 2.02 eV above the valence-band top and 3.54 eV below the conduction-band bottom. (−1/−2) lies 3.70 eV above the valence-band top and 1.86 eV below the conduction-band bottom. (−2/−3) lies 4.89 eV above the valence-band top and 0.67 eV below the conduction-band bottom.", "At a charge of −1, it has 4 O at 1.88 to 1.93 Å, where Dy had 7 O at 2.23 to 2.71 Å (of which 3 O are now 3.28 to 3.65 Å away), and lies 0.9 Å off the site. At a charge of −2, with one unpaired electron and 85% of the atoms' spin on one Ni, it has 4 O at 2.01 to 2.15 Å, where Dy had 7 O at 2.23 to 2.71 Å (of which 3 O are now 3.29 to 3.71 Å away), and lies 1.0 Å off the site. At a charge of 0, with one unpaired electron and 76% of the atoms' spin on one Ni, it has 4 O at 1.81 to 1.91 Å, where Dy had 7 O at 2.23 to 2.71 Å (of which 3 O are now 3.14 to 3.58 Å away), and lies 0.9 Å off the site. At a charge of +1, with two unpaired electrons and 57% of the atoms' spin on one Ni, it has 5 O at 1.85 to 2.25 Å, where Dy had 7 O at 2.23 to 2.71 Å (of which 2 O are now 3.15 to 3.41 Å away), and lies 0.5 Å off the site. At a charge of −3, it has 2 O at 1.81 to 1.85 Å, where Dy had 7 O at 2.23 to 2.71 Å (of which 5 O are now 3.18 to 4.49 Å away), and lies 1.5 Å off the site.", "Formation energy, not settled: 1.10 eV with the Fermi level in mid-gap (0.59 eV at the valence-band top and −4.20 eV at the conduction-band bottom), under the conditions of growth that favour the defect most, with chemical potentials, counted from the elements at 0 K, of −1.42 eV for Ni and −8.06 eV for Dy, in equilibrium with solid DyNiO₃ from the Materials Project. Where the energy is below zero, the defect would form until it had moved the Fermi level.", "At a charge of 0 the defect can capture an electron from the conduction-band bottom, which frees 3.54 eV. Its luminescence isn't settled, since its levels aren't, so these numbers are only for information. The atoms then move, by 2.4 amu^½ Å in mass-weighted distance, and give 0.91 eV to phonons, so the emission peaks at 2.63 eV. Of that relaxation, 0.38 eV is the correction for the cell's size, mostly for the ions' polarisation beyond it. The motion and its forces are only those within the cell. By the forces that set off that motion, the phonons' mean energy is 62 meV, and so the Huang–Rhys factor is 15. That makes the band 0.56 eV wide at half its height in the cold, and 0.61 eV at 300 K. The two states' parabolas cross 1.9 eV up, which is the classical barrier to capture without light. Any error in HSE06's gap passes into these energies.", "At a charge of −3 at least one starting structure didn't settle, or rearranged the whole cell, and is left out. Where Ni has a partly filled d or f shell, its levels are less sure, since r²SCAN misplaces such a shell. That near the valence-band top, and at so high a charge, (+3/+2) may not lie in the gap at all, given the error of the correction for the cell's size.", "Places off the site weren't searched at a charge of −1, and so small an ion may lie lower at one. Only the nearest neighbours are listed, so longer bonds may be left out.", "The remaining notes are on the crystal's structure and ground state.", "The crystal lies 27 meV per atom above another structure of this formula, one from the Materials Project in space group Ia-3."]}, "run_times": {"this_property": ["Our DFT code, r²SCAN single point (15 atoms, 60 k-points): 9 s on 4 vCPUs (AMD EPYC).", "Our DFT code, HSE06 single point with band energies (15 atoms, 36 k-points, bands at 4 k-points): 94 s on 16 vCPUs (AMD EPYC).", "Our DFT code, r²SCAN single point with band energies (15 atoms, 108 k-points, bands at 4 k-points): 11 s on 4 vCPUs (AMD EPYC).", "Our DFT code, r²SCAN DFPT Γ-point phonons, permittivity and Born charges with their ground state (15 atoms, 60 k-points, 80-point k-mesh for the field's response in a reduced basis, 192-point k-mesh for the sum of the electric susceptibility): 12 min on 16 vCPUs (Intel Xeon).", "pydefect, finite-size charge corrections, 47 runs: 2 to 4 s each on 4 vCPUs, summing to 2.1 min.", "Its runs, timed or not, include those on the perfect crystal, and any on an element, but not those behind its hull of competing phases."]}}